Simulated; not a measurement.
{"material": "LaSn₃ on Si(001)", "family": "metallic compounds on silicon and germanium", "design": {"semiconductor": "Si", "face": "(001)", "contact": "LaSn3"}, "name": "LaSn₃ on Si(001)", "semiconductor": "Si", "semiconductor_face": "(001)", "contact": "LaSn3", "contact_structure": "relaxed from COD 5910073", "contact_space_group": "Pm-3m", "spin": "none, so any magnetic order is left out", "terminating_element": null, "segregated_element": null, "method": "Periodic cells of alternating semiconductor and contact, each with two interfaces and its own orientation of the contact, which takes the strain. The learned potential PET-MAD chose each cell's endings and arrangement. Our DFT code then relaxed all but the semiconductor's middle in r²SCAN (PAW, 480 eV). A barrier joins r²SCAN's Fermi level to the bulk's HSE06 band edges through the electrostatic potential in that middle, with spin–orbit coupling in the valence edge. It and the interface energy are means of the cell's two interfaces. The interface energy is against the bulk semiconductor and the strained contact, whose strain energy is the learned potential's, at the chemical potentials given, and against the pure element for any added atoms. A relaxation has settled once its forces are under 0.12 eV/Å and the next step promises under 0.03 eV, or once they are under 0.35 eV/Å and two steps have gained under 0.03 eV.", "check_against_measurements": {"summary": "This method failed its comparison with measurements on such contacts. Against published barriers of 12 compound contacts on Si and Ge, half of them sputtered nitrides and most with one reading, it was 0.30 eV off (root mean square). The difference between two contacts was 0.36 eV off, which is worse than the 0.26 eV of predicting none, and had the right sign in only 7 of 18 pairs that differ by 0.2 eV or more. Three of the nitrides, including the worst miss, had an amorphous layer at the interface, which the calculation lacks, but it fails without them too. SiGe and interface energies are unchecked. So these values are this method's, and aren't known to be a real contact's.", "properties": {}}, "notes": ["with one cell, the barrier is that of the arrangement found, and another search could give a different one", "every interface is clean and at 0 K; the search lets the outer 3 to 4 Å of each crystal mix, which for a reactive metal can take up most or all of the contact, as that may be only 11 Å thick", "the search is short and can miss the lowest arrangement, and the barriers have no image lowering or band bending", "the k-mesh is shifted to leave out the zone's centre, so states at a band's very edge aren't sampled; a negative barrier means that the Fermi level lies in the band, and its size is rough", "VASP supplied the band edges' small steps from the k-mesh to the true extrema, and the spin–orbit shift"], "electron_barrier_eV": 0.24, "hole_barrier_eV": 0.88, "hse06_band_gap_eV": 1.12, "interface_energy_J_per_m2": 0.69, "values_are": "means over the cells", "cells_without_a_result": 0, "barrier_standard_error_eV": 0.14, "barrier_standard_error_is": "from the 0.14 eV by which such a contact's cells usually scatter", "chemical_potentials_against_the_elements_eV": {"Si": 0.0, "La": -1.31, "Sn": -0.44}, "cells": [{"contact_face": "(100)", "contact_strains_percent": [1.4, 1.4], "area_angstrom2": 118.4, "formula": "La23Si128Sn50", "electron_barrier_eV": 0.24, "hole_barrier_eV": 0.88, "interface_energy_J_per_m2": 0.69, "k_mesh": [4, 4, 1], "largest_force_eV_per_angstrom": 0.086, "relaxation_settled": true, "thickest_mixed_layer_angstrom": 0.1, "contact_atoms": 73, "contact_atoms_over_3.6_angstrom_from_the_semiconductors": 53, "structure_from_the_learned_potential": {"lattice_angstrom": [[7.693, 7.693, 0.0], [-7.693, 7.693, 0.0], [3.69, 3.611, 39.575]], "species": ["Sn", "Sn", "Sn", "Sn", "Sn", "Sn", "Sn", "Sn", "Sn", "Sn", "Sn", "Sn", "La", "Sn", "La", "La", "La", "Sn", "Sn", "La", "Si", "Si", "Si", "Si", "Si", "Si", "Si", "Si", "La", "La", "Si", "Si", "Si", "Si", "Si", "Si", "Si", "Si", "Si", "Si", "Si", "Si", "Si", "Si", "Si", "Si", "Si", "Si", "Si", "Si", "Si", "Si", "Si", "Si", "Si", "Si", "Si", "Si", "Si", "Si", "Si", "Si", "Si", "Si", "Si", "Si", "Si", "Si", "Si", "Si", "Si", "Si", "Si", "Si", "Si", "Si", "Si", "Si", "Si", "Si", "Si", "Si", "Si", "Si", "Si", "Si", "Si", "Si", "Si", "Si", "Si", "Si", "Si", "Si", "Si", "Si", "Si", "Si", "Si", "Si", "Si", "Si", "Si", "Si", "Si", "Si", "Si", "Si", "Si", "Si", "Si", "Si", "Si", "Si", "Si", "Si", "Si", "Si", "Si", "Si", "Si", "Si", "Si", "Si", "Si", "Si", "Si", "Si", "Si", "Si", "Si", "Si", "Si", "Si", "Si", "Si", "Si", "Si", "Si", "Si", "Si", "Si", "Si", "La", "Si", "Si", "Si", "Si", "Si", "Si", "Si", "La", "Sn", "La", "Sn", "La", "Sn", "La", "Sn", "La", "Sn", "Sn", "Sn", "Sn", "Sn", "Sn", "Sn", "Sn", "Sn", "Sn", "Sn", "La", "La", "La", "La", "La", "Sn", "Sn", "Sn", "Sn", "Sn", "Sn", "Sn", "Sn", "Sn", "Sn", "Sn", "Sn", "Sn", "Sn", "Sn", "La", "La", "La", "La", "La", "Sn", "Sn", "Sn", "Sn", "Sn"], "cartesian_positions_angstrom": [[-1.943, 7.757, -15.271], [5.751, 7.749, -15.285], [4.203, 10.832, -15.234], [1.116, 9.4, -15.204], [-5.014, 6.1, -15.201], [-0.402, 12.356, -15.207], [-0.31, 4.63, -15.194], [-3.557, 10.869, -15.166], [1.043, 1.675, -15.137], [2.76, 6.122, -15.136], [0.422, 7.075, -13.283], [-4.31, 8.417, -13.267], [3.489, 8.569, -12.98], [1.916, 11.602, -12.964], [0.304, 14.621, -12.958], [-2.563, 5.38, -12.972], [-1.312, 10.111, -12.938], [-1.13, 2.286, -12.812], [4.925, 5.515, -12.799], [1.895, 3.897, -12.642], [-0.026, 12.971, -10.27], [3.879, 10.123, -10.257], [-3.868, 10.601, -10.21], [0.024, 4.798, -10.205], [-0.002, 2.417, -10.197], [-3.962, 4.821, -10.23], [0.128, 10.575, -10.22], [3.853, 5.288, -10.19], [0.126, 7.669, -10.168], [-3.976, 7.728, -10.168], [-1.887, 9.823, -8.994], [-1.956, 5.57, -8.99], [-1.906, 13.393, -8.872], [-1.931, 2.003, -8.869], [1.934, 5.628, -8.84], [1.917, 2.072, -8.847], [2.003, 9.791, -8.847], [1.852, 13.292, -8.857], [-1.92, 7.698, -7.655], [5.771, 7.697, -7.601], [1.914, 7.708, -7.57], [-5.757, 7.684, -7.575], [-1.923, 11.563, -7.413], [-1.92, 3.832, -7.411], [1.925, 3.847, -7.341], [1.925, 11.545, -7.322], [-0.008, -0.0, -6.182], [-0.015, 3.852, -6.067], [3.868, 11.544, -6.063], [-3.829, 7.69, -6.193], [-3.827, 11.535, -6.068], [3.858, 7.694, -6.18], [-0.014, 7.696, -6.191], [-0.018, 11.536, -6.063], [0.0, 1.923, -4.76], [0.0, 5.77, -4.76], [-3.846, 5.77, -4.76], [-3.846, 9.616, -4.76], [3.846, 5.77, -4.76], [3.846, 9.616, -4.76], [0.0, 9.616, -4.76], [0.0, 13.462, -4.76], [-5.77, 5.77, -3.4], [1.923, 1.923, -3.4], [-1.923, 1.923, -3.4], [-1.923, 5.77, -3.4], [-1.923, 9.616, -3.4], [5.77, 5.77, -3.4], [1.923, 5.77, -3.4], [1.923, 9.616, -3.4], [-5.77, 7.693, -2.04], [1.923, 3.846, -2.04], [-1.923, 3.846, -2.04], [-1.923, 7.693, -2.04], [-1.923, 11.539, -2.04], [5.77, 7.693, -2.04], [1.923, 7.693, -2.04], [1.923, 11.539, -2.04], [3.846, 11.539, -0.68], [-3.846, 7.693, -0.68], [0.0, 0.0, -0.68], [0.0, 3.846, -0.68], [0.0, 7.693, -0.68], [0.0, 11.539, -0.68], [3.846, 3.846, -0.68], [3.846, 7.693, -0.68], [-3.846, 5.77, 0.68], [-3.846, 9.616, 0.68], [0.0, 1.923, 0.68], [0.0, 5.77, 0.68], [0.0, 9.616, 0.68], [0.0, 13.462, 0.68], [3.846, 5.77, 0.68], [3.846, 9.616, 0.68], [-1.923, 1.923, 2.04], [-1.923, 5.77, 2.04], [1.923, 13.462, 2.04], [-5.77, 9.616, 2.04], [1.923, 5.77, 2.04], [1.923, 9.616, 2.04], [-1.923, 9.616, 2.04], [5.77, 5.77, 2.04], [-1.923, 3.846, 3.4], [-1.923, 7.693, 3.4], [-5.77, 7.693, 3.4], [1.923, 3.846, 3.4], [1.923, 7.693, 3.4], [1.923, 11.539, 3.4], [-1.923, 11.539, 3.4], [5.77, 7.693, 3.4], [0.0, 0.0, 4.76], [0.0, 3.846, 4.76], [-3.846, 3.846, 4.76], [-3.846, 7.693, 4.76], [3.846, 3.846, 4.76], [3.846, 7.693, 4.76], [0.0, 7.693, 4.76], [0.0, 11.539, 4.76], [-0.001, 1.912, 6.199], [0.002, 5.772, 6.043], [-3.87, 5.768, 6.051], [-3.829, 9.61, 6.18], [3.858, 5.778, 6.065], [3.836, 9.606, 6.186], [-0.0, 9.617, 6.194], [-0.011, 13.465, 6.087], [-1.933, 5.79, 7.318], [1.921, 5.809, 7.346], [1.921, 13.417, 7.399], [-1.934, 13.437, 7.419], [-5.746, 9.582, 7.593], [1.931, 9.596, 7.608], [5.755, 9.581, 7.611], [-1.932, 9.624, 7.617], [2.007, 4.005, 8.8], [-1.929, 4.002, 8.801], [-1.92, 7.573, 8.819], [1.987, 11.591, 8.878], [1.878, 7.585, 8.885], [-1.957, 11.63, 8.909], [-5.712, 7.491, 8.938], [5.692, 7.513, 8.97], [0.043, 4.731, 9.997], [0.061, 1.91, 10.066], [0.036, 12.048, 10.129], [-3.796, 4.498, 10.162], [0.001, 14.42, 10.206], [-3.732, 6.985, 10.205], [-0.074, 7.094, 10.211], [3.819, 4.546, 10.224], [3.714, 6.988, 10.253], [1.201, 8.877, 12.452], [4.138, 10.687, 12.4], [-5.422, 6.074, 12.58], [-2.141, 7.518, 12.592], [5.61, 7.551, 12.719], [2.599, 5.844, 12.714], [-3.61, 10.512, 12.817], [-0.58, 11.965, 12.779], [-0.532, 4.57, 12.963], [0.994, 1.475, 13.106], [1.765, 11.28, 14.803], [-3.056, 5.144, 14.846], [-1.212, 9.714, 14.973], [3.259, 8.247, 14.992], [4.734, 5.248, 15.007], [0.285, 6.924, 15.02], [-4.346, 8.153, 14.995], [0.168, 14.472, 15.035], [1.768, 3.653, 15.115], [-1.364, 2.101, 15.114], [-0.604, 4.535, 17.301], [5.556, 7.466, 17.365], [-3.613, 10.546, 17.318], [-5.224, 5.894, 17.279], [1.049, 9.127, 17.384], [2.518, 6.002, 17.372], [0.935, 1.36, 17.364], [-0.569, 12.098, 17.304], [-2.09, 7.523, 17.394], [4.088, 10.584, 17.392], [0.191, 6.76, 19.686], [-1.312, 2.132, 19.654], [4.824, 5.18, 19.695], [-4.417, 8.261, 19.648], [1.738, 11.389, 19.735], [1.744, 3.674, 19.675], [0.201, 14.384, 19.668], [-1.304, 9.833, 19.68], [-2.918, 5.192, 19.678], [3.31, 8.301, 19.711], [-0.634, 4.419, 22.043], [5.615, 7.513, 22.038], [-3.581, 10.586, 22.054], [-5.198, 6.03, 22.052], [0.991, 9.02, 22.048], [2.501, 5.937, 21.958], [1.006, 1.401, 21.954], [-0.541, 12.135, 22.004], [-2.099, 7.514, 21.935], [4.032, 10.59, 21.999]]}, "structure_relaxed_in_r2scan": {"lattice_angstrom": [[7.693, 7.693, 0.0], [-7.693, 7.693, 0.0], [3.698, 3.627, 39.667]], "species": ["Sn", "Sn", "Sn", "Sn", "Sn", "Sn", "Sn", "Sn", "Sn", "Sn", "Sn", "Sn", "La", "Sn", "La", "La", "La", "Sn", "Sn", "La", "Si", "Si", "Si", "Si", "Si", "Si", "Si", "Si", "La", "La", "Si", "Si", "Si", "Si", "Si", "Si", "Si", "Si", "Si", "Si", "Si", "Si", "Si", "Si", "Si", "Si", "Si", "Si", "Si", "Si", "Si", "Si", "Si", "Si", "Si", "Si", "Si", "Si", "Si", "Si", "Si", "Si", "Si", "Si", "Si", "Si", "Si", "Si", "Si", "Si", "Si", "Si", "Si", "Si", "Si", "Si", "Si", "Si", "Si", "Si", "Si", "Si", "Si", "Si", "Si", "Si", "Si", "Si", "Si", "Si", "Si", "Si", "Si", "Si", "Si", "Si", "Si", "Si", "Si", "Si", "Si", "Si", "Si", "Si", "Si", "Si", "Si", "Si", "Si", "Si", "Si", "Si", "Si", "Si", "Si", "Si", "Si", "Si", "Si", "Si", "Si", "Si", "Si", "Si", "Si", "Si", "Si", "Si", "Si", "Si", "Si", "Si", "Si", "Si", "Si", "Si", "Si", "Si", "Si", "Si", "Si", "Si", "Si", "La", "Si", "Si", "Si", "Si", "Si", "Si", "Si", "La", "Sn", "La", "Sn", "La", "Sn", "La", "Sn", "La", "Sn", "Sn", "Sn", "Sn", "Sn", "Sn", "Sn", "Sn", "Sn", "Sn", "Sn", "La", "La", "La", "La", "La", "Sn", "Sn", "Sn", "Sn", "Sn", "Sn", "Sn", "Sn", "Sn", "Sn", "Sn", "Sn", "Sn", "Sn", "Sn", "La", "La", "La", "La", "La", "Sn", "Sn", "Sn", "Sn", "Sn"], "cartesian_positions_angstrom": [[-1.937, 7.752, -15.321], [5.755, 7.744, -15.337], [4.175, 10.851, -15.236], [1.155, 9.395, -15.211], [-5.063, 6.087, -15.198], [-0.364, 12.312, -15.21], [-0.326, 4.675, -15.22], [-3.562, 10.81, -15.194], [0.994, 1.691, -15.135], [2.796, 6.097, -15.126], [0.443, 7.05, -13.299], [-4.346, 8.441, -13.285], [3.554, 8.548, -12.988], [1.902, 11.59, -12.952], [0.237, 14.636, -12.958], [-2.579, 5.446, -12.963], [-1.313, 10.042, -12.909], [-1.139, 2.355, -12.772], [4.935, 5.44, -12.733], [1.91, 3.882, -12.61], [-0.014, 12.978, -10.266], [3.853, 10.103, -10.256], [-3.888, 10.593, -10.179], [0.034, 4.802, -10.185], [-0.0, 2.415, -10.166], [-3.964, 4.81, -10.219], [0.125, 10.58, -10.197], [3.847, 5.279, -10.146], [0.119, 7.675, -10.192], [-3.967, 7.72, -10.197], [-1.889, 9.803, -8.992], [-1.96, 5.59, -8.994], [-1.892, 13.392, -8.865], [-1.951, 1.999, -8.873], [1.927, 5.639, -8.814], [1.914, 2.06, -8.819], [1.985, 9.79, -8.828], [1.864, 13.292, -8.843], [-1.923, 7.696, -7.616], [5.77, 7.697, -7.597], [1.924, 7.713, -7.548], [-5.772, 7.675, -7.555], [-1.922, 11.55, -7.419], [-1.923, 3.84, -7.423], [1.924, 3.848, -7.341], [1.924, 11.545, -7.321], [-0.018, -0.003, -6.174], [-0.022, 3.853, -6.072], [3.869, 11.543, -6.066], [-3.84, 7.689, -6.178], [-3.824, 11.534, -6.071], [3.866, 7.696, -6.173], [-0.01, 7.698, -6.175], [-0.021, 11.537, -6.065], [0.0, 1.923, -4.76], [0.0, 5.77, -4.76], [-3.846, 5.77, -4.76], [-3.846, 9.616, -4.76], [3.846, 5.77, -4.76], [3.846, 9.616, -4.76], [0.0, 9.616, -4.76], [0.0, 13.462, -4.76], [-5.77, 5.77, -3.4], [1.923, 1.923, -3.4], [-1.923, 1.923, -3.4], [-1.923, 5.77, -3.4], [-1.923, 9.616, -3.4], [5.77, 5.77, -3.4], [1.923, 5.77, -3.4], [1.923, 9.616, -3.4], [-5.77, 7.693, -2.04], [1.923, 3.846, -2.04], [-1.923, 3.846, -2.04], [-1.923, 7.693, -2.04], [-1.923, 11.539, -2.04], [5.77, 7.693, -2.04], [1.923, 7.693, -2.04], [1.923, 11.539, -2.04], [3.846, 11.539, -0.68], [-3.846, 7.693, -0.68], [0.0, 0.0, -0.68], [0.0, 3.846, -0.68], [0.0, 7.693, -0.68], [0.0, 11.539, -0.68], [3.846, 3.846, -0.68], [3.846, 7.693, -0.68], [-3.846, 5.77, 0.68], [-3.846, 9.616, 0.68], [0.0, 1.923, 0.68], [0.0, 5.77, 0.68], [0.0, 9.616, 0.68], [0.0, 13.462, 0.68], [3.846, 5.77, 0.68], [3.846, 9.616, 0.68], [-1.923, 1.923, 2.04], [-1.923, 5.77, 2.04], [1.923, 13.462, 2.04], [-5.77, 9.616, 2.04], [1.923, 5.77, 2.04], [1.923, 9.616, 2.04], [-1.923, 9.616, 2.04], [5.77, 5.77, 2.04], [-1.923, 3.846, 3.4], [-1.923, 7.693, 3.4], [-5.77, 7.693, 3.4], [1.923, 3.846, 3.4], [1.923, 7.693, 3.4], [1.923, 11.539, 3.4], [-1.923, 11.539, 3.4], [5.77, 7.693, 3.4], [0.0, 0.0, 4.76], [0.0, 3.846, 4.76], [-3.846, 3.846, 4.76], [-3.846, 7.693, 4.76], [3.846, 3.846, 4.76], [3.846, 7.693, 4.76], [0.0, 7.693, 4.76], [0.0, 11.539, 4.76], [-0.004, 1.912, 6.187], [0.006, 5.773, 6.044], [-3.859, 5.771, 6.053], [-3.818, 9.607, 6.173], [3.866, 5.773, 6.063], [3.835, 9.603, 6.172], [0.002, 9.613, 6.188], [-0.005, 13.467, 6.079], [-1.924, 5.794, 7.323], [1.932, 5.807, 7.337], [1.924, 13.419, 7.384], [-1.921, 13.429, 7.412], [-5.742, 9.593, 7.565], [1.941, 9.58, 7.585], [5.747, 9.584, 7.594], [-1.927, 9.609, 7.601], [2.005, 4.001, 8.782], [-1.932, 4.004, 8.798], [-1.896, 7.576, 8.83], [1.983, 11.583, 8.84], [1.913, 7.578, 8.864], [-1.956, 11.608, 8.883], [-5.724, 7.492, 8.906], [5.716, 7.504, 8.95], [0.046, 4.76, 9.99], [0.065, 1.932, 10.115], [0.036, 12.025, 10.106], [-3.814, 4.488, 10.136], [0.007, 14.405, 10.196], [-3.749, 6.987, 10.174], [-0.017, 7.119, 10.204], [3.821, 4.499, 10.209], [3.75, 6.934, 10.222], [1.003, 8.964, 12.575], [4.093, 10.65, 12.38], [-5.417, 6.09, 12.556], [-2.22, 7.519, 12.612], [5.646, 7.551, 12.717], [2.573, 5.926, 12.695], [-3.664, 10.552, 12.856], [-0.629, 12.076, 12.77], [-0.525, 4.578, 12.946], [0.986, 1.457, 13.116], [1.719, 11.356, 14.851], [-3.054, 5.075, 14.869], [-1.269, 9.75, 15.027], [3.198, 8.21, 14.976], [4.675, 5.305, 14.981], [0.226, 6.873, 15.087], [-4.305, 8.162, 15.013], [0.218, 14.517, 15.063], [1.738, 3.67, 15.12], [-1.356, 2.1, 15.109], [-0.604, 4.485, 17.347], [5.557, 7.46, 17.369], [-3.62, 10.622, 17.309], [-5.204, 5.946, 17.342], [1.047, 9.135, 17.388], [2.49, 6.02, 17.382], [0.934, 1.372, 17.377], [-0.554, 12.096, 17.34], [-2.08, 7.555, 17.434], [4.071, 10.594, 17.39], [0.187, 6.758, 19.699], [-1.297, 2.097, 19.703], [4.81, 5.212, 19.75], [-4.396, 8.283, 19.677], [1.733, 11.389, 19.773], [1.742, 3.667, 19.721], [0.207, 14.401, 19.71], [-1.34, 9.847, 19.687], [-2.904, 5.147, 19.709], [3.31, 8.307, 19.739], [-0.605, 4.429, 22.08], [5.615, 7.526, 22.107], [-3.581, 10.571, 22.092], [-5.168, 6.046, 22.097], [0.946, 9.029, 22.086], [2.484, 5.93, 21.993], [1.016, 1.415, 21.997], [-0.536, 12.155, 22.034], [-2.101, 7.502, 21.963], [4.017, 10.594, 22.03]]}}], "notes_on_the_results": {"notes": ["the chemical potentials given are in the middle of the range that the two crystals allow; the search could add or remove atoms at those, as if from a reservoir, and the interface energy includes what that gained; had the two crystals been their only source, with pure elements left over, the same cells would give about 1.3 J/m², or less if those elements reacted in turn"]}, "run_times": ["structure search with the learned potential PET-MAD (201 atoms): 901 s on 16 vCPUs (AMD EPYC).", "r²SCAN relaxation in our DFT code (201 atoms): 174 s on 16 vCPUs (AMD EPYC).", "r²SCAN single point in our DFT code (201 atoms): 789 s on 60 vCPUs (AMD EPYC)."]}